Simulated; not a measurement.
{"formula": "Fr2NaSbF6", "space_group": "Fm-3m", "property": "spin–orbit splittings at the band edges", "method": {"name": "r²SCAN with spin–orbit coupling", "program": "dft", "known_error": "In our tests on 11 semiconductors with no atom heavier than tellurium, r²SCAN's split-off energies were typically 5% under the measured ones (in Carrier and Wei, arXiv:cond-mat/0403409), while its gaps are usually too narrow, and its spin splittings have had only one test against measurement (Sakano et al., arXiv:1205.3005)."}, "notes": ["The bands, and so the gap, were made self-consistent with spin–orbit coupling, with no atom moved.", "The crystal has an inversion, which with time reversal keeps every level twofold, so no band's spins are split.", "The remaining notes are on the crystal's structure and ground state.", "Nearly all the compounds of Fr from which the hull is built are copies of like elements' compounds, so a missing competing phase is likelier than usual.", "The gap of a halide in r²SCAN is typically 25 to 35% too narrow, by our tests.", "With spin–orbit coupling a gap in r²SCAN is usually too narrow, so it needn't be nearer the real one than the gap without."], "structure": {"cell": {"a": 9.188}, "sites": [["Fr", "8c", 0.25, 0.25, 0.25], ["Na", "4a", 0, 0, 0], ["Sb", "4b", 0.5, 0.5, 0.5], ["F", "24e", 0.2587, 0, 0]], "relaxed_in": "r²SCAN", "starting_structure": "a guess, made by putting other elements into another crystal's structure, with its cell estimated from like compounds, by learned potentials and a fit to DFT's volumes"}, "values": {"r²SCAN_gap_without_the_coupling_eV": 4.63, "r²SCAN_gap_with_the_coupling_eV": 4.31, "valence_top_at": "W", "conduction_bottom_at": "Γ", "valence_spin_splitting_meV": 0, "valence_spin_splitting_coefficient_α_eV_Å": 0, "conduction_spin_splitting_meV": 0, "conduction_spin_splitting_coefficient_α_eV_Å": 0}, "ground_state": {"method": "r²SCAN", "program": "dft", "energy_above_hull_meV_per_atom": 68, "magnetic_order": "none"}, "notes_on_the_results": {"notes": ["Without the coupling, neither edge is a threefold level that lies clear of the other bands, so no split-off energy is given."]}, "run_times": {"this_property": ["r²SCAN+SOC single point with band energies (10 atoms, 4×4×4 k-mesh, with a search for the band edges over many further k-points): 68 s on 16 vCPUs (Intel Xeon)."]}}